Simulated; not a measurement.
{"formula": "Fr2NaMo3F12", "space_group": "R-3m", "property": "relaxed structure and formation energy", "method": {"name": "r²SCAN+U (U = 2.7 eV on Mo)", "program": "dft", "known_error": "On oxides and halides with a U in our tests, it missed measured formation enthalpies by 0.03 eV per atom and volumes by 1% on average."}, "notes": ["A learned potential took the relaxation's first steps, and DFT finished it. No distortion of lower symmetry was looked for, except any that an order of spins or orbitals brings, so the crystal may be unstable against one.", "The values with spin–orbit coupling rest on a further run, with no atom moved and the spins started along c. All the others leave it out.", "The hull is built from a list of measured and predicted phases of these elements, in the same method. Most of those were relaxed by a learned potential and then loosely by DFT, which in a few left the potential's cell as it was.", "The energies of the metals with a U, and of O₂, F₂ and Cl₂, each have a shift that is fitted to measured formation enthalpies.", "In our tests on fluorides of Cr and Co, the method favoured the metal's higher valence by about 0.2 eV per metal atom, which bears on the energy above the hull.", "A label such as F1 counts that element's sites, in the structure's order.", "The formation energy is relative to bcc Fr (a calculated form, as the solid has never been made), bcc Na, Mo's fitted energy and F₂'s fitted energy.", "Our list of phases has no other structure of this formula, so none was compared.", "Nearly all the compounds of Fr from which the hull is built are copies of like elements' compounds, so a missing competing phase is likelier than usual.", "Francium has no stable isotope, so this crystal is radioactive.", "The gap in r²SCAN+U may be too narrow, but a U on Mo or W can also open a gap in a crystal that is really a metal.", "r²SCAN+U can choose the wrong magnetic order, or give one to a crystal that really has none."], "caution": "Some of these results are doubtful; see the notes after them.", "structure": {"cell": {"a": 7.737, "c": 19.25}, "sites": [["Fr", "6c", 0, 0, 0.369], ["Na", "3a", 0, 0, 0], ["Mo", "9d", 0.5, 0, 0.5], ["F", "18h", 0.1337, 0.8663, 0.1844], ["F", "18h", 0.1442, 0.8558, 0.9373]], "relaxed_in": "r²SCAN+U (U = 2.7 eV on Mo)", "before_relaxation": {"source": "a guess, made by putting other elements into another crystal's structure, with its cell estimated from like compounds, by learned potentials and a fit to DFT's volumes", "space_group": "R-3m", "cell": {"a": 7.87, "c": 19.167}, "sites": [["Fr", "6c", 0, 0, 0.3699], ["Na", "3a", 0, 0, 0], ["Mo", "9d", 0.5, 0, 0.5], ["F", "18h", 0.1219, 0.8781, 0.175], ["F", "18h", 0.1515, 0.8485, 0.9386]]}}, "values": {"formation_energy_eV_per_atom": -2.897, "energy_above_hull_meV_per_atom": 2, "band_gap_eV": 3.63, "gap_is_direct": false, "least_direct_gap_eV": 3.64, "density_g_per_cm3": 4.92, "volume_Å3_per_atom": 18.48, "magnetic_order": "ferromagnetic", "kind_of_order_is_decided_in_this_method": false, "net_moment_μB_per_formula_unit": 9.0, "formation_energy_with_spin_orbit_eV_per_atom": -2.896, "band_gap_with_spin_orbit_eV": 3.59, "dimensions_of_bonding": 3, "is_polar": false, "nearest_neighbours_Å": {"Mo–F": 2.02, "Na–F": 2.28, "Fr–F": 3.16}, "neighbours": {"Fr": "6 F (3 at 3.16 and 3 at 3.45 Å) [FrF₆ octahedron, angles 84 to 94°; 12 more F at 3.92 to 3.98 Å]", "Na": "6 F at 2.28 Å [NaF₆ octahedron, angles 85 to 95°]", "Mo": "6 F (2 at 2.02 and 4 at 2.08 Å) [MoF₆ octahedron, angles 83 to 97°]", "F1": "2 Mo at 2.08 Å (137° apart) and 1 Fr at 3.45 Å", "F2": "1 Mo at 2.02 Å, 1 Na at 2.28 Å and 1 Fr at 3.16 Å"}, "shortest_distances_of_other_pairs_Å": {"Mo–Mo": 3.87, "Na–Mo": 3.91}, "lowest_mixture_of_other_formulas": [{"formula": "Fr2NaMoF6", "space_group": "Fm-3m", "share_of_atoms": 0.556, "formation_energy_eV_per_atom": -2.983, "structure_is_by_analogy": true}, {"formula": "MoF3", "space_group": "R-3c", "share_of_atoms": 0.444, "formation_energy_eV_per_atom": -2.795, "structure_is_from": "the Materials Project"}], "energy_above_that_mixture_meV_per_atom": 2}, "notes_on_the_results": {"notes": ["The lowest orders that were compared lie within 1 meV per magnetic atom of each other, so in this method the crystal would order only below about 10 K, if at all, unless other pairs of spins couple more strongly.", "Through its 6 F, Na shares corners with 6 Mo. Through its 6 F, Mo shares corners with 2 Na and 4 Mo (Mo–F–Mo 137°). That count leaves out Fr.", "The magnetic order is undecided, since the lowest states are too close to rank with confidence.", "Occupations of the d shells' natural orbitals, out of 1 for each spin, with U = 2.7 eV on Mo: Mo, majority 0.98 × 3, 0.25, 0.21 and minority 0.22, 0.18, 0.10 × 2, 0.07.", "The band gap is indirect, from the zone-boundary point k = (0, 0, 1.5) to Γ. Both edges of the gap belong to the majority spin. The least direct gap within one spin lies at Γ. Here k is in the reciprocal axes of the conventional cell."]}, "run_times": {"relaxation_and_ground_state": ["The learned potential PET-MAD, first guess at the structure, which DFT may not use (18 atoms): 16 s on 4 vCPUs (AMD EPYC).", "r²SCAN+U single point, 7 runs: from 20 s (18 atoms, 25 k-points, light settings) to 75 s (36 atoms, 16 k-points, spin-polarised, light settings) on 4 vCPUs (Intel Xeon), summing to 5.0 min.", "r²SCAN+U single point, 7 runs (spin-polarised): from 20 s (18 atoms, 5×5×5 k-mesh) to 55 s (18 atoms, 128 k-points) on 16 vCPUs (Intel Xeon), summing to 4.6 min.", "r²SCAN+U relaxation (18 atoms, 3×3×3 k-mesh, spin-polarised, 7 steps): 74 s on 16 vCPUs (Intel Xeon).", "r²SCAN+U single point with band energies, 2 runs (18 atoms, 128 k-points, spin-polarised): 15 s (bands at 39 k-points) and 34 s (bands at 6 k-points) on 16 vCPUs.", "r²SCAN+U single point with band energies (18 atoms, 25 k-points, bands at 10 k-points, spin-polarised): 59 s on 4 vCPUs (Intel Xeon).", "r²SCAN+U+SOC single point with band energies (18 atoms, 25 k-points, bands at 10 k-points): 99 s on 16 vCPUs (Intel Xeon).", "Together these used 2.6 vCPU-hours."]}}